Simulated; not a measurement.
{"formula": "Cs2ZnSe2", "space_group": "Ibam", "property": "effective masses", "method": {"name": "r²SCAN+rVV10 without spin–orbit coupling or phonons, as the bare bands' conductivity masses, averaged over each edge's carriers at 300 K", "program": "The DFT code and BoltzTraP2 26.3.1", "known_error": "In our tests against HSE06 with spin–orbit coupling, r²SCAN's mean masses were 8% off for the electrons of 12 semiconductors and 13% off for the holes of nine, which were mostly too light."}, "notes": ["A carrier's mass is the harmonic mean over directions.", "The distance to the next band is the least at one k-point, among the states within 0.1 eV of the edge.", "Coordinates of k are in the reciprocal axes of the conventional cell.", "The remaining notes are on the crystal's structure and ground state.", "The gap in r²SCAN+rVV10 is typically 20 to 30% too narrow, by our tests."], "values": {"electron_mass_mₑ": 0.26, "electron_masses_by_direction_mₑ": {"along c": 0.24, "along a": 0.28, "along b": 0.28}, "electron_density_of_states_mass_mₑ": 0.26, "effective_density_of_conduction_states_at_300_K_per_cm3": 3.3e+18, "conduction_bottom_at": "Γ", "distance_to_the_next_conduction_band_eV": 1.07, "hole_mass_mₑ": 2.1, "hole_masses_by_direction_mₑ": {"along c": 1.4, "along a": 1.6, "along b": 18}, "hole_density_of_states_mass_mₑ": 4.9, "effective_density_of_valence_states_at_300_K_per_cm3": 2.8e+20, "valence_top_at": "near k = (0, 0.85, 0.27)", "distance_to_the_next_valence_band_eV": 0.01}, "structure": {"cell": {"a": 7.386, "b": 14.281, "c": 6.619}, "sites": [["Cs", "8j", 0.1689, 0.3527, 0], ["Zn", "4a", 0, 0, 0.25], ["Se", "8j", 0.1747, 0.0953, 0]], "relaxed_in": "r²SCAN+rVV10", "starting_structure": "a calculated one, made by putting other elements into a structure from the Materials Project or the Crystallography Open Database and relaxing it with the learned potential PET-OMat"}, "ground_state": {"method": "r²SCAN+rVV10", "program": "dft", "energy_above_hull_meV_per_atom": 0, "magnetic_order": "none"}, "run_times": {"this_property": ["r²SCAN+rVV10 single point with band energies, 2 runs (10 atoms, 32 k-points): 12 s (bands at 1 k-point) and 20 s (bands at 32 k-points) on 4 vCPUs (Intel Xeon).", "r²SCAN+rVV10 single point with band energies, 5 runs (10 atoms, 32 k-points): from 12 s (bands at 206 k-points) to 45 s (bands at 320 k-points) on 16 vCPUs, summing to 2.2 min.", "BoltzTraP2, band interpolation and Boltzmann transport (10 atoms, 5 bands, 568 irreducible k-points): 10 s on 4 vCPUs (AMD EPYC).", "Together these used 39 vCPU-minutes."]}}